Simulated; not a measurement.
{"series": "recombinative desorption, as the cover of the other sites changes (reaction: Cl* + H* → HCl(g); crystal: Si; face: (001)-2×1; a guest atom: with one Ga atom in the nearest like top site that isn't bonded to the site; at neighbouring atoms of two dimers in one row (Si–Cl and Si–H))", "what_changes": "the cover of the other sites", "about": "These values are gathered from the members' own records, and the series may have further members that aren't given here. A pair of members is compared in the methods that have both. The methods disagree on it if two put it in opposite orders, each by more than any stated margin, and it's otherwise too close to tell if one is within that margin. Signs are counted likewise. A percentage is null where the mean size is within the margin. Agreement between methods doesn't show that they're right.", "quantities": [{"quantity": "the reaction energy, in eV", "methods_and_checks": ["Plane-wave PAW DFT on slabs in the DFT code, with no zero-point terms. A learned potential proposed the structures, r²SCAN+rVV10 converged them, and any other method is a single point on those. This sort of step missed our check against measurements. Against 6 measured barriers to the desorption of H₂ from Si, Ge and diamond, and of HCl and HBr from Ge, with zero-point terms added and the lowest of our mechanisms for each, r²SCAN+rVV10 was off by 0.33 eV on average (15% of their mean size), and too high in 4. On the same structures the error was 0.34 eV (15%) in HSE06-D3(BJ), 0.43 eV (19%) in rev-vdW-DF2, 0.49 eV (21%) in RPBE. Of 8 differences over 0.3 eV between those cases, r²SCAN+rVV10 had the right sign in 8, and was off by 0.63 eV (39%) on average. Most of the references rest on desorption peaks with an assumed prefactor, and are uncertain by about 15%. The largest misses, on diamond, are each for one mechanism. RPBE has no dispersion term, so can put a state that dispersion binds, as it does a large adsorbed molecule, far too high. The methods' agreement is therefore also counted without it."], "members": [{"member": "H", "r²SCAN+rVV10": 3.16, "HSE06-D3(BJ)": 3.15, "rev-vdW-DF2": 3.09, "RPBE": 2.75}, {"member": "none", "note": "Its own record lists a doubt.", "r²SCAN+rVV10": 2.8, "HSE06-D3(BJ)": 2.7, "rev-vdW-DF2": 2.36, "RPBE": 2.05}], "agreement": {"margin": 0.03, "all methods but RPBE": {"on_each_member's_sign": {"agree": 2, "disagree": 0}, "on_each_pair's_order": {"agree": 1, "disagree": 0}}, "all methods": {"on_each_member's_sign": {"agree": 2, "disagree": 0}, "on_each_pair's_order": {"agree": 1, "disagree": 0}}, "HSE06-D3(BJ) against r²SCAN+rVV10": {"on_each_member's_sign": {"agree": 2, "disagree": 0}, "on_each_pair's_order": {"agree": 1, "disagree": 0}, "mean_difference": -0.055, "mean_absolute_difference_as_percent_of_the_mean_size": 1.8, "mean_absolute_difference_in_changes_between_members_as_percent_of_their_mean_size": 25.0}, "rev-vdW-DF2 against r²SCAN+rVV10": {"on_each_member's_sign": {"agree": 2, "disagree": 0}, "on_each_pair's_order": {"agree": 1, "disagree": 0}, "mean_difference": -0.255, "mean_absolute_difference_as_percent_of_the_mean_size": 8.6, "mean_absolute_difference_in_changes_between_members_as_percent_of_their_mean_size": 102.8}, "RPBE against r²SCAN+rVV10": {"on_each_member's_sign": {"agree": 2, "disagree": 0}, "on_each_pair's_order": {"agree": 1, "disagree": 0}, "mean_difference": -0.58, "mean_absolute_difference_as_percent_of_the_mean_size": 19.5, "mean_absolute_difference_in_changes_between_members_as_percent_of_their_mean_size": 94.4}}}]}